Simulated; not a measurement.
{"material": "amorphous SiO₂/largely crystalline HfO₂ with an oxide layer of 50% In and 50% Mo", "family": "dipole layers between amorphous silica and largely crystalline hafnia", "design": {"dopant": "Mo", "codopant": "In", "share": 50}, "added_cations_1e14_per_cm2": {"In": 3.63, "Mo": 3.63}, "method": "Learned potentials made this structure. NEP89 quenched the two films, and PET-MAD relaxed them, and then, with every mass set to 25 u, melted the middle of the stack at 5000 K, held it at 3200 K for 4.5 ps, cooled it to 1400 K in 9 ps and then to 100 K, and relaxed it. r²SCAN at 500 eV (PAW, Γ point, dipole correction) then relaxed it for up to 12 steps, towards 0.12 eV/Å. Atoms tagged 0 stayed where the potentials put them, and those tagged 2 moved as one body. The undoped stacks' and crystalline oxides' values were calculated beforehand in the DFT code, with the same PAW files. A threshold shift is the vacuum step of a blank, which is the same stack with a layer of HfO₂, less this stack's.", "check_against_measurements": "This method missed its check: for six elements, differences between mean shifts were 0.32 V off, where 0.25 was allowed and predicting no change gives 0.44. That supports a large change's direction, and not its size. The other quantities are unchecked. No measured shift was compared for In. No measured shift was compared for Mo.", "limits": "There is no silicon channel, gate metal or fixed charge, and the layer was put at the interface by hand. The potentials have no explicit long-range electrostatics. PET-MAD's energies favour large dipoles more than r²SCAN's do, so it probably exaggerates differences between layers. The slab's free faces can set its gap. The melt's height is fixed by an assumed volume for each oxide, which the added thickness mostly repeats.", "note": "This is one small glass. Its step scatters from glass to glass by 0.6 to 1.2 V, depending on the layer, so only the mean of many is a prediction. A state's shares are as the DFT code divides it among the atoms, and another division would give other shares.", "zero_of_the_shifts": "The blank only adds HfO₂ to HfO₂, which should shift nothing, yet its vacuum step lies 0.26 ± 0.05 V from that of the stack with no layer, for an unknown cause. So the zero of these shifts is unsure by about that much, and those from the blank were mostly more negative than the measured ones. This layer's mean shift is negative from the blank and positive from the stack with no layer, so the calculation doesn't show which way it moves a threshold.", "threshold_shift_of_all_cells_V": {"mean": -0.236, "standard_error": 0.079, "cells": 126, "mean_from_the_stack_with_no_layer": 0.022}, "r2SCAN": {"vacuum_step_hafnia_less_silica_eV": -2.253, "slab_gap_eV": 2.264, "highest_filled_state_shares": {"O": 0.95, "Si": 0.02, "Hf": 0.01, "In": 0.02, "Mo": 0.0}, "lowest_empty_state_shares": {"O": 0.39, "Si": 0.0, "Hf": 0.04, "In": 0.0, "Mo": 0.57}, "threshold_shift_V": 0.576, "largest_force_left_eV_per_angstrom": 0.131, "dopants": {"In": {"effective_coordination_number": 4.0, "oxygen_bond_angstrom": 2.069, "share_of_its_oxygens_on_Si": 0.36, "share_of_its_oxygens_on_Hf": 0.5}, "Mo": {"effective_coordination_number": 4.09, "oxygen_bond_angstrom": 1.788, "share_of_its_oxygens_on_Si": 0.06, "share_of_its_oxygens_on_Hf": 0.67}}, "Si_O_Si_bridges": 42, "oxygens_on_one_Si": 12, "O_O_bonds": 0}, "structure_from_the_learned_potentials": {"cell_angstrom": [10.5, 10.5, 30.0], "elements": "O O O O Si O O Si Si Si O O Si O O O O Si Si O O O O O Si Si O Si O O O O O Si Si Si O Si Si Si Si O O O O O O Si O O O O O O O O O O Si Si Si O O Si O O Si O O O Si O O O Hf O O Hf O O O Hf O O Hf O Hf Hf O O O O Hf Hf Hf O O O Hf Hf O O O O O O O Hf Hf Hf Hf O O Hf Hf O O O O Hf O O Hf Hf O Hf O Hf O O O Hf O O O O O O Hf O O O O O O O O O In O O In O Mo Mo O O Mo O O O O O In In O Mo O O O", "tags": "01001011111001110110111010011010100000000111001001101010000100000110111021211212122221222112111221122222221111111222111112112112121212122222121111111111111111111111111111", "positions_angstrom": [[6.782, 2.084, 7.469], [7.6, 8.041, 13.114], [2.41, 1.189, 8.266], [6.141, 0.869, 5.229], [1.16, 6.514, 12.256], [6.708, 7.78, 6.497], [6.844, 6.736, 10.178], [8.413, 0.91, 13.811], [10.457, 5.09, 9.816], [7.733, 9.198, 11.969], [1.009, 3.417, 12.714], [4.824, 8.987, 5.35], [7.979, 6.825, 6.916], [5.144, 1.867, 11.919], [4.496, 6.058, 10.038], [1.137, 5.698, 10.837], [10.348, 5.186, 8.151], [2.574, 0.352, 9.671], [8.321, 7.252, 9.817], [9.706, 1.882, 7.871], [1.715, 1.166, 10.738], [8.683, 10.291, 12.66], [9.259, 6.064, 10.313], [5.014, 4.557, 7.666], [5.37, 0.536, 11.018], [10.426, 5.354, 6.535], [1.465, 5.712, 6.084], [2.378, 4.029, 13.337], [2.111, 9.346, 9.296], [2.702, 5.34, 8.361], [10.293, 3.56, 10.238], [10.083, 3.88, 5.979], [6.914, 0.928, 14.315], [9.359, 0.531, 8.706], [7.016, 2.098, 5.856], [4.957, 0.007, 5.957], [5.346, 5.989, 5.407], [6.513, 0.741, 8.326], [1.21, 9.049, 7.989], [5.143, 7.518, 6.017], [9.977, 2.309, 6.325], [8.496, 8.617, 10.671], [9.412, 0.546, 15.064], [2.228, 5.687, 13.4], [9.336, 6.486, 6.04], [7.905, 10.429, 8.344], [4.006, 0.033, 10.358], [2.366, 6.455, 7.234], [0.948, 1.643, 5.99], [6.274, 9.848, 11.648], [6.194, 1.198, 9.801], [7.331, 5.355, 7.105], [10.496, 6.509, 13.403], [8.602, 1.874, 5.516], [4.08, 3.51, 9.883], [1.222, 7.476, 7.78], [6.362, 3.542, 5.456], [3.753, 7.246, 6.88], [2.174, 0.802, 6.67], [5.759, 5.952, 11.045], [5.979, 4.816, 6.386], [10.334, 9.829, 8.265], [5.356, 10.391, 7.555], [4.13, 4.898, 8.982], [1.809, 9.721, 6.642], [1.744, 7.974, 11.999], [4.752, 3.348, 11.375], [3.577, 0.885, 5.85], [9.434, 0.89, 10.256], [6.03, 4.368, 11.334], [6.513, 6.988, 13.704], [8.545, 7.534, 8.235], [7.56, 5.694, 22.944], [1.456, 5.677, 17.061], [2.308, 6.814, 23.241], [5.315, 4.26, 17.522], [6.074, 6.71, 17.207], [9.31, 1.562, 23.242], [0.363, 2.136, 18.858], [7.558, 8.221, 22.752], [7.698, 1.506, 18.931], [4.058, 4.23, 24.341], [4.05, 2.973, 22.758], [5.808, 8.186, 24.704], [2.308, 1.565, 23.242], [3.709, 4.876, 19.835], [5.81, 6.812, 23.236], [4.057, 9.479, 24.339], [2.311, 5.38, 24.771], [2.644, 3.406, 17.569], [9.342, 1.747, 21.154], [0.555, 8.22, 22.755], [0.474, 2.252, 14.503], [1.157, 6.599, 15.151], [2.236, 6.137, 19.024], [5.811, 5.378, 24.765], [0.556, 2.971, 22.76], [5.827, 1.83, 21.192], [0.074, 2.001, 11.419], [5.809, 1.563, 23.241], [9.309, 2.935, 24.713], [2.306, 8.187, 24.71], [5.808, 0.127, 24.768], [2.309, 0.129, 24.769], [4.058, 0.448, 22.949], [7.558, 2.97, 22.757], [4.55, 1.987, 18.941], [5.539, 5.838, 19.095], [7.432, 7.947, 20.675], [9.434, 5.742, 19.307], [4.23, 3.072, 20.663], [3.273, 6.954, 15.679], [1.253, 10.093, 19.772], [0.558, 9.476, 24.34], [7.559, 9.475, 24.338], [9.309, 0.125, 24.769], [7.153, 5.684, 14.384], [0.367, 7.215, 18.991], [0.832, 4.608, 19.412], [0.4, 2.999, 20.676], [9.331, 7.119, 21.106], [7.559, 0.446, 22.951], [0.594, 3.786, 17.259], [7.56, 2.787, 20.656], [9.308, 8.184, 24.707], [0.541, 8.387, 20.61], [2.059, 7.113, 20.886], [7.56, 4.229, 24.337], [5.802, 6.891, 20.977], [9.308, 5.378, 24.767], [0.71, 1.875, 16.498], [0.559, 4.227, 24.344], [6.172, 4.142, 20.098], [5.807, 2.938, 24.709], [2.334, 2.325, 20.995], [0.559, 0.444, 22.95], [0.561, 5.693, 22.951], [2.307, 2.937, 24.714], [9.31, 6.812, 23.238], [4.05, 8.223, 22.755], [7.855, 9.708, 17.114], [4.058, 5.696, 22.95], [9.011, 9.392, 19.842], [9.752, 7.128, 15.968], [1.219, 8.591, 14.961], [9.088, 4.222, 20.573], [10.322, 4.177, 15.373], [4.75, 1.85, 16.02], [9.781, 9.137, 15.609], [4.723, 9.377, 16.628], [3.713, 3.843, 12.491], [8.655, 5.402, 15.64], [3.968, 10.003, 13.395], [7.829, 10.237, 18.744], [1.116, 0.533, 18.151], [9.179, 4.678, 17.642], [10.484, 9.891, 17.454], [4.29, 2.83, 17.392], [2.687, 0.446, 17.538], [3.909, 7.022, 18.319], [9.187, 2.248, 13.245], [2.323, 3.305, 14.776], [5.683, 7.832, 14.828], [5.114, 0.187, 14.803], [2.03, 9.559, 13.208], [5.512, 6.635, 12.485], [4.718, 7.634, 16.433], [7.602, 6.577, 19.197], [0.963, 0.804, 13.256], [6.452, 9.419, 19.542]]}, "structure_after_r2SCAN": {"cell_angstrom": [10.5, 10.5, 30.0], "elements": "O O O O Si O O Si Si Si O O Si O O O O Si Si O O O O O Si Si O Si O O O O O Si Si Si O Si Si Si Si O O O O O O Si O O O O O O O O O O Si Si Si O O Si O O Si O O O Si O O O Hf O O Hf O O O Hf O O Hf O Hf Hf O O O O Hf Hf Hf O O O Hf Hf O O O O O O O Hf Hf Hf Hf O O Hf Hf O O O O Hf O O Hf Hf O Hf O Hf O O O Hf O O O O O O Hf O O O O O O O O O In O O In O Mo Mo O O Mo O O O O O In In O Mo O O O", "tags": "01001011111001110110111010011010100000000111001001101010000100000110111021211212122221222112111221122222221111111222111112112112121212122222121111111111111111111111111111", "positions_angstrom": [[6.782, 2.084, 7.469], [7.568, 8.061, 13.007], [2.41, 1.189, 8.266], [6.141, 0.869, 5.229], [1.238, 6.839, 12.034], [6.708, 7.78, 6.497], [6.823, 6.984, 10.224], [8.335, 1.306, 13.634], [10.457, 5.2, 9.779], [7.818, 9.294, 11.986], [1.084, 3.676, 12.587], [4.824, 8.987, 5.35], [7.979, 6.825, 6.916], [5.207, 2.03, 11.881], [4.509, 6.139, 9.936], [1.133, 5.97, 10.662], [10.348, 5.186, 8.151], [2.637, 0.315, 9.636], [8.34, 7.341, 9.834], [9.706, 1.882, 7.871], [1.758, 0.948, 10.842], [8.7, 10.337, 12.913], [9.174, 6.055, 10.303], [5.014, 4.557, 7.666], [5.391, 0.634, 11.052], [10.426, 5.354, 6.535], [1.465, 5.712, 6.084], [2.396, 4.368, 13.26], [2.186, 9.323, 9.241], [2.702, 5.34, 8.361], [10.454, 3.655, 10.187], [10.083, 3.88, 5.979], [6.828, 1.453, 14.03], [9.359, 0.531, 8.706], [7.016, 2.098, 5.856], [4.957, 0.007, 5.957], [5.346, 5.989, 5.407], [6.513, 0.741, 8.326], [1.21, 9.049, 7.989], [5.143, 7.518, 6.017], [9.977, 2.309, 6.325], [8.635, 8.703, 10.708], [9.279, 1.233, 14.979], [2.261, 6.011, 13.172], [9.336, 6.486, 6.04], [7.905, 10.429, 8.344], [4.077, 0.071, 10.32], [2.366, 6.455, 7.234], [0.948, 1.643, 5.99], [6.406, 10.013, 11.655], [6.204, 1.248, 9.791], [7.331, 5.355, 7.105], [10.534, 6.905, 13.137], [8.602, 1.874, 5.516], [4.064, 3.578, 9.952], [1.222, 7.476, 7.78], [6.362, 3.542, 5.456], [3.753, 7.246, 6.88], [2.174, 0.802, 6.67], [5.718, 6.14, 10.998], [5.979, 4.816, 6.386], [10.334, 9.829, 8.265], [5.356, 10.391, 7.555], [4.13, 4.898, 8.982], [1.809, 9.721, 6.642], [1.878, 8.272, 11.796], [4.8, 3.516, 11.413], [3.577, 0.885, 5.85], [9.481, 0.93, 10.261], [6.046, 4.569, 11.33], [6.304, 7.251, 13.611], [8.545, 7.534, 8.235], [7.233, 6.612, 22.698], [1.224, 6.326, 16.832], [1.981, 7.731, 22.995], [4.914, 5.102, 17.229], [5.856, 7.573, 17.092], [8.983, 2.479, 22.996], [0.042, 2.849, 18.634], [7.231, 9.138, 22.506], [7.371, 2.417, 18.714], [3.731, 5.147, 24.095], [3.723, 3.891, 22.512], [5.482, 9.104, 24.458], [1.981, 2.482, 22.996], [3.403, 5.744, 19.664], [5.483, 7.73, 22.99], [3.731, 10.396, 24.093], [1.984, 6.297, 24.525], [2.356, 4.087, 17.521], [8.99, 2.59, 20.927], [0.228, 9.137, 22.509], [0.331, 2.755, 14.367], [1.13, 7.154, 14.877], [1.94, 6.936, 18.794], [5.485, 6.295, 24.519], [0.23, 3.888, 22.514], [5.502, 2.71, 20.961], [0.135, 2.111, 11.342], [5.482, 2.48, 22.995], [8.982, 3.852, 24.467], [1.979, 9.104, 24.464], [5.482, 1.044, 24.522], [1.983, 1.046, 24.523], [3.731, 1.365, 22.703], [7.231, 3.888, 22.511], [4.407, 2.857, 18.658], [5.226, 6.706, 18.904], [7.142, 8.817, 20.416], [9.147, 6.555, 19.062], [3.9, 3.898, 20.385], [3.165, 7.396, 15.421], [0.915, 10.928, 19.588], [0.231, 10.393, 24.094], [7.232, 10.392, 24.092], [8.982, 1.042, 24.523], [6.837, 5.988, 14.448], [0.085, 8.011, 18.741], [0.55, 5.39, 19.202], [0.079, 3.77, 20.403], [9.033, 7.987, 20.87], [7.232, 1.363, 22.705], [0.357, 4.449, 17.1], [7.233, 3.658, 20.402], [8.981, 9.101, 24.461], [0.234, 9.213, 20.36], [1.756, 7.961, 20.656], [7.233, 5.146, 24.091], [5.489, 7.786, 20.733], [8.981, 6.295, 24.521], [0.578, 2.485, 16.366], [0.232, 5.144, 24.098], [5.848, 5.003, 19.829], [5.481, 3.855, 24.463], [2.03, 3.135, 20.758], [0.232, 1.361, 22.704], [0.234, 6.61, 22.705], [1.98, 3.855, 24.468], [8.984, 7.729, 22.992], [3.723, 9.14, 22.509], [7.598, 10.672, 16.918], [3.731, 6.614, 22.704], [8.718, 10.248, 19.57], [9.702, 7.784, 15.576], [1.292, 9.112, 14.574], [8.79, 5.046, 20.323], [10.093, 4.629, 15.174], [4.654, 2.579, 15.796], [9.925, 9.792, 15.132], [4.412, 10.056, 16.177], [3.791, 3.996, 12.575], [8.581, 6.063, 15.376], [4.045, 10.501, 13.06], [7.493, 11.136, 18.541], [0.948, 1.23, 17.882], [8.974, 5.464, 17.413], [10.634, 10.415, 17.056], [4.013, 3.605, 17.099], [2.598, 1.2, 17.513], [3.583, 7.814, 18.023], [9.145, 2.495, 12.844], [2.221, 3.811, 14.768], [5.52, 8.286, 14.591], [4.929, 0.981, 14.508], [2.104, 10.045, 12.752], [5.322, 6.844, 12.397], [4.501, 8.304, 16.152], [7.321, 7.386, 19.022], [0.896, 1.158, 13.296], [6.125, 10.26, 19.304]]}, "run_times": ["melt and quench of 2 cells with the learned potential PET-MAD, 64 runs (170 atoms): 1,964 to 9,350 s each on 4 vCPUs (AMD EPYC, Intel Xeon).", "r²SCAN relaxation, 128 runs (170 atoms): 116 to 1,309 s each on 16 vCPUs (AMD EPYC, Intel Xeon).", "HSE06 single point, 4 runs (170 atoms): 805 to 995 s each on 16 vCPUs (Intel Xeon)."]}